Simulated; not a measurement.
{"formula": "PtTi3Te6", "space_group": "R-3", "property": "relaxed structure and formation energy", "method": {"name": "r²SCAN", "program": "our DFT code", "known_error": "On compounds other than oxides and halides in our tests, it missed measured formation enthalpies by 0.06 eV per atom and volumes by 1.6% on average. Its competing phases and elements may have used any of our builds. Put on one zero, their energies agreed within 0.13 meV per atom in nine of ten, but about one magnetic run in fifty ended in another state."}, "notes": ["A learned potential took the relaxation's first steps, and DFT finished it. No distortion of lower symmetry was looked for, except any that an order of spins or orbitals brings, so the crystal may be unstable against one.", "The values with spin–orbit coupling rest on a further run, with no atom moved. All the others leave it out. In our tests on six compounds, our DFT code and VASP differed by 0.01 eV per atom on average in the coupling's effect on the formation energy.", "The hull is built from a list of measured and predicted phases of these elements, in the same method. Most of those were relaxed by a learned potential and then loosely by DFT, which in a few left the potential's cell as it was.", "In our tests the cohesive energies of 22 transition metals missed by 0.4 eV per atom on average, and a compound carries its elements' errors in proportion.", "The states at the Fermi level are averaged over about 0.1 eV.", "A label such as Ti1 counts that element's sites, in the structure's order.", "The formation energy is relative to fcc Pt, ω-Ti (lower in r²SCAN than its usual form) and trigonal Te.", "Our list of phases has no other structure of this formula, so none was compared."], "values": {"formation_energy_eV_per_atom": -0.702, "energy_above_hull_meV_per_atom": 104, "cohesive_energy_eV_per_atom": 4.04, "band_gap_eV": 0.0, "states_at_fermi_level_per_eV_per_atom": 0.49, "unenhanced_sommerfeld_coefficient_mJ_per_K2_per_mol_of_atoms": 1.15, "density_g_per_cm3": 7.31, "volume_Å3_per_atom": 25.1, "magnetic_order": "none", "formation_energy_with_spin_orbit_eV_per_atom": -0.687, "band_gap_with_spin_orbit_eV": 0.0, "states_at_fermi_level_with_spin_orbit_per_eV_per_atom": 0.51, "dimensions_of_bonding": 3, "is_polar": false, "nearest_neighbours_Å": {"Ti–Te": 2.77, "Pt–Te": 2.78}, "neighbours": {"Pt": "6 Te at 2.78 Å and 2 Ti at 3.18 Å [PtTe₆ octahedron]", "Ti1": "6 Te at 2.77 Å [TiTe₆ octahedron]", "Ti2": "6 Te at 2.79 Å and 1 Pt at 3.18 Å [TiTe₆ octahedron, angles 86 to 93°]", "Te": "3 Ti (1 at 2.77 and 2 at 2.79 Å) and 1 Pt at 2.78 Å"}, "shortest_distances_of_other_pairs_Å": {"Ti–Ti": 3.86}, "lowest_mixture_of_other_formulas": [{"formula": "TiTe2", "space_group": "P-3m1", "share_of_atoms": 0.825, "formation_energy_eV_per_atom": -0.826, "structure_is_from": "the Materials Project"}, {"formula": "TiPt3", "space_group": "P6_3/mmc", "share_of_atoms": 0.1, "formation_energy_eV_per_atom": -0.919, "structure_is_from": "the Materials Project"}, {"formula": "PtTe2", "space_group": "P-3m1", "share_of_atoms": 0.075, "formation_energy_eV_per_atom": -0.429, "structure_is_from": "the Materials Project"}], "energy_above_that_mixture_meV_per_atom": 104}, "structure": {"cell": {"a": 6.683, "c": 19.469}, "sites": [["Pt", "3a", 0, 0, 0], ["Ti", "3b", 0, 0, 0.5], ["Ti", "6c", 0, 0, 0.1633], ["Te", "18f", 0.0015, 0.3432, 0.919]], "relaxed_in": "r²SCAN", "before_relaxation": {"source": "a guess, made by putting other elements into a known structure and scaling its cell", "space_group": "R-3", "cell": {"a": 6.568, "c": 19.893}, "sites": [["Pt", "3a", 0, 0, 0], ["Ti", "3b", 0, 0, 0.5], ["Ti", "6c", 0, 0, 0.1638], ["Te", "18f", 0.002, 0.3448, 0.9163]]}}, "notes_on_the_results": {"notes": ["Through its 6 Te, Pt shares faces with 2 Ti, and corners with 12 Ti. Through its 6 Te, Ti1 shares edges with 6 Ti, and corners with 6 Pt. Through its 6 Te, Ti2 shares a face with 1 Pt, edges with 6 Ti, and corners with 3 Pt.", "No lower state came from starting with parallel or opposed spins. The first, coarse run had moments, which died in the relaxation."]}, "run_times": {"relaxation_and_ground_state": ["The learned potential PET-MAD, first guess at the structure, which DFT may not use (10 atoms): 14 s on 4 vCPUs (AMD EPYC).", "Our DFT code, r²SCAN single point, 2 runs (10 atoms): 11 s (162 k-points, light settings) and 17 s (50 k-points, spin-polarised) on 4 vCPUs (AMD EPYC).", "Our DFT code, r²SCAN single point, 9 runs: from 5 s (10 atoms, 162 k-points, spin-polarised, light settings) to 32 s (20 atoms, 81 k-points, spin-polarised, light settings) on 16 vCPUs (AMD EPYC), summing to 2.1 min.", "Our DFT code, r²SCAN relaxation, 2 runs (10 atoms, 196 k-points, spin-polarised, 5 steps): 20 s each on 16 vCPUs (AMD EPYC).", "Our DFT code, r²SCAN single point with band energies (10 atoms, 200 k-points, bands at 138 k-points): 13 s on 16 vCPUs (AMD EPYC).", "Our DFT code, r²SCAN single point with density of states (10 atoms, 98 k-points, 784-point k-mesh for the density of states): 10 s on 16 vCPUs (AMD EPYC).", "Our DFT code, r²SCAN+SOC single point with density of states (10 atoms, 98 k-points, 784-point k-mesh for the density of states): 35 s on 16 vCPUs (AMD EPYC).", "Together these used 63 vCPU-minutes."]}}